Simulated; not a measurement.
{"formula": "LaMgGeH", "space_group": "P4/nmm", "property": "plasma frequency and Fermi velocity", "method": {"name": "r²SCAN", "program": "The DFT code and BoltzTraP2 26.3.1", "known_error": "In our tests on 28 metals, its plasma frequencies missed the measured ones by 13% in the median and were mostly too high, most of all in the magnets Fe and FeSn, at 1.7 and 2.6 times the measured."}, "notes": ["BoltzTraP2 interpolated the bands from 5819 irreducible k-points. The sums over the Fermi surface are at 300 K, without spin–orbit coupling. The plasma frequency is Drude's, unscreened. All electrons are taken to have one mean free path λ, which isn't calculated. Correlations that make electrons heavier are left out."], "caution": "Some of these results are doubtful; see the notes after them.", "structure": {"origin_choice": 2, "cell": {"a": 4.326, "c": 8.122}, "sites": [["La", "2c", 0.25, 0.25, 0.357], ["Mg", "2a", 0.75, 0.25, 0], ["Ge", "2c", 0.25, 0.25, 0.7897], ["H", "2b", 0.75, 0.25, 0.5]], "relaxed_in": "r²SCAN", "starting_structure": "a calculated one from the Alexandria database"}, "values": {"plasma_frequency_eV": 0.54, "rms_fermi_velocity_1e5_m_per_s": 3.0, "resistivity_times_mean_free_path_1e-16_ohm_m2": 548}, "ground_state": {"method": "r²SCAN", "program": "dft", "energy_above_hull_meV_per_atom": 0, "magnetic_order": "none"}, "notes_on_the_results": {"notes": ["On their own k-mesh, these sums have 0.023 states per eV and atom at the Fermi level.", "The resistivity times λ is 538 × 10⁻¹⁶ Ω m² in the ab plane and 568 along c, with a harmonic mean of 548.", "In this method it has few carriers, whose number rests on a slight overlap of the bands, so these figures are only rough.", "The remaining notes are on the crystal's structure and ground state.", "The ground state's bands, in r²SCAN, touch or overlap only slightly, and that functional can close a real gap."]}, "run_times": {"this_property": ["r²SCAN single point with band energies, 2 runs (8 atoms, 150 k-points): 12 s (bands at 60 k-points) and 15 s (bands at 140 k-points) on 4 vCPUs (Intel Xeon).", "r²SCAN single point with band energies, 10 runs (8 atoms, 150 k-points): from 4 s (bands at 324 k-points) to 33 s (bands at 2,909 k-points) on 16 vCPUs, summing to 2.6 min.", "BoltzTraP2, band interpolation and Boltzmann transport, 5 runs (8 atoms): from 2 s (3 bands, 60 irreducible k-points) to 30 s (5 bands, 2,156 irreducible k-points) on 4 vCPUs (Intel Xeon), summing to 45 s.", "BoltzTraP2, band interpolation and Boltzmann transport (8 atoms, 5 bands, 5,819 irreducible k-points): 2.8 min on 32 vCPUs (AMD EPYC).", "Together these used 2.2 vCPU-hours."]}}